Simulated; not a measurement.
{"formula": "CrMn2Co", "space_group": "P4/mmm", "property": "Bader charges", "method": {"name": "r²SCAN, with Bader's analysis of the density", "program": "our DFT code", "known_error": "In our tests on over 100 crystals, our DFT code's and VASP's mean charges of an element differed by 0.01 e in the median, and by about 0.3 e at most, in perchlorates, where our DFT code's match a calculation with all the electrons."}, "notes": ["A Bader charge is not an oxidation state: in a salt it's usually smaller, and in an alloy it also counts how the atoms share the space.", "Our own script averages the atoms' charges, and gives any maximum of the density on a bond between two like atoms of a non-metal or metalloid to those atoms.", "Electrons between the atoms, as in an electride, count as an atom's unless the density has a maximum there.", "The remaining notes are on the crystal's structure and ground state.", "r²SCAN puts the magnetic metals Cr, Fe and Co too low in energy beside many of their compounds, so one that has been made can seem unstable, most of all where that element is among its competing phases.", "r²SCAN can give a metal moments that are too large, or that the real one lacks, and can choose the wrong order.", "r²SCAN's large moments on Mn made several metals' volumes over 5% too large in our tests."], "caution": "The crystal's structure or ground state is in some doubt; see the notes after the results.", "structure": {"cell": {"a": 2.955, "c": 5.765}, "sites": [["Cr", "1a", 0, 0, 0], ["Mn", "2h", 0.5, 0.5, 0.2608], ["Co", "1b", 0, 0, 0.5]], "relaxed_in": "r²SCAN", "starting_structure": "a calculated one from the Alexandria database"}, "values": {"mean_charges_e": {"Cr": 0.22, "Mn": 0.16, "Co": -0.53}, "mean_basin_volumes_Å3": {"Cr": 12.6, "Mn": 12.2, "Co": 13.3}}, "ground_state": {"method": "r²SCAN", "program": "our DFT code", "energy_above_hull_meV_per_atom": 12, "magnetic_order": "ferrimagnetic"}, "notes_on_the_results": {"notes": ["The remaining notes are on the crystal's structure and ground state.", "Another structure of this formula, one from the Materials Project in space group Fm-3m, lies 9 meV per atom below the crystal."]}, "run_times": {"this_property": ["Our DFT code, r²SCAN single point with Bader charges (4 atoms, 3,872 k-points, spin-polarised): 1.7 min on 4 vCPUs (Intel Xeon)."]}}